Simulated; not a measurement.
{"material": "Al₀.₁₂₅Ga₀.₈₇₅N/Al₀.₃₇₅Ga₀.₆₂₅N on GaN(0001)", "family": "junctions of wurtzite nitrides and oxides", "design": {"substrate": "GaN", "face": "0001", "first": "Al0.125Ga0.875N", "second": "Al0.375Ga0.625N"}, "junction": "Al₀.₁₂₅Ga₀.₈₇₅N/Al₀.₃₇₅Ga₀.₆₂₅N on GaN(0001)", "substrate": "GaN", "face": "0001", "method": "VASP. Each layer is strained to the substrate's lattice and relaxed in r²SCAN+rVV10. Its band edges are HSE06's, plus the shift that spin–orbit coupling gives the valence edge in r²SCAN. A superlattice of the two, relaxed in r²SCAN, lines them up. An alloy's conduction edge is the centre of its lowest unfolded valley.", "check_against_measurements": {"summary": "Against ten measured wurtzite junctions, all with GaN or ZnO as one side, changes in the barrier for holes were worse than predicting none. That comes from ScAlN on GaN, which missed a second-hand value (Jin et al., 2020, as quoted by Lonergan et al., 2026) by 0.79 eV. Our DFT code gives the same barrier within 0.01, and the cause is unchecked. Scandium was left out of these rules after that was seen. The other nine missed by 0.07 on average, where their measured barriers average only 0.11 and none is over 0.25, so they miss the bar too. Of four barriers for electrons, two came out at about half the measured value, and one at over twice it. Larger barriers are unchecked, and the gaps weren't scored.", "properties": {"barrier for electrons": {"bar": "missed, with only four measured junctions against the six needed, which were 0.18 eV off on barriers that average 0.33", "least_change_taken_as_resolved": "0.35 eV"}, "barrier for holes": {"bar": "missed, with an error in a change of 0.25 eV, or 0.09 without one junction with scandium, where predicting no change has 0.17 and the bar is half of that", "least_change_taken_as_resolved": "0.35 eV"}}, "failed": {"barrier for holes, counting one junction with scandium, which was then left out of the family": "an error in a change of 0.25 eV, against a bar of 0.09 and 0.17 for predicting no change"}}, "limits": "The atoms are at rest and the interfaces abrupt. Each layer is taken as coherent and uniform, whether or not it could be grown so. This method's gaps are mostly too small, by up to about 0.3 eV in cubic III–V compounds, 0.5 in cubic II–VI ones and 0.9 in ZnO, so it can close a narrow gap that is really open. On this polar face the layers' polarisation gives them fields. The barriers are the steps at the interfaces, without those. An alloy's small cell can split its top valence bands without any strain, which lifts its valence edge. The small cell also mixes the valleys, so the conduction edge can lie 0.3 eV above the cell's lowest level, and is then uncertain by about 0.1. The line-up is the mean over two cuts of the alloy's cell, of which the first is shown.", "definition": "A barrier is the step in energy that a carrier meets in passing from the first layer into the second, as the mean of the superlattice's two interfaces. For electrons it is the second layer's conduction edge less the first's, and for holes the first layer's valence edge less the second's.", "barriers_eV": {"HSE06": {"electrons": 0.285, "holes": 0.129}, "HSE06 with spin–orbit coupling": {"electrons": 0.285, "holes": 0.13}}, "alignment_as_calculated": "of type I, with both carriers in the first layer, though its smaller barrier is near enough to zero for the method's error to change the type", "fields_along_0001_in_the_superlattices_layers_MV_per_cm": [-1.1, 1.3], "first_layer": {"material": "Al0.125Ga0.875N", "cell": "one special quasirandom structure of 32 atoms", "unstrained_a_by_Vegards_law_A": 3.172, "mean_strain_in_plane_percent": 0.32, "strain_along_growth_axis_percent": -0.09, "mean_tensile_stress_in_plane_GPa": 1.6, "mean_bond_lengths_A": {"Al–N": 1.899, "Ga–N": 1.949}, "band_gap_eV": {"HSE06": 3.467, "HSE06 with spin–orbit coupling": 3.466}, "HSE06_valleys_above_conduction_edge_eV": {"Γ": [0.0], "U": [2.03, 2.03, 2.03], "K": [2.87], "M": [2.89, 2.9, 2.89]}, "r2SCAN_splitting_of_top_two_valence_bands_by_strain_and_the_cells_low_symmetry_eV": 0.006, "structure_before_relaxing": {"cell_A": [[6.364, 0.0, 0.0], [-3.182, 5.511, 0.0], [0.0, 0.0, 10.291]], "symbols": ["Al", "N", "Ga", "N", "Ga", "N", "Ga", "N", "Ga", "N", "Al", "N", "Ga", "N", "Ga", "N", "Ga", "N", "Ga", "N", "Ga", "N", "Ga", "N", "Ga", "N", "Ga", "N", "Ga", "N", "Ga", "N"], "positions_A": [[0.0, 1.837, 1.286], [0.0, 1.837, 3.216], [1.591, 0.919, 3.859], [1.591, 0.919, 0.643], [0.0, 1.837, 6.432], [0.0, 1.837, 8.361], [1.591, 0.919, 9.004], [1.591, 0.919, 5.788], [-1.591, 4.593, 1.286], [-1.591, 4.593, 3.216], [0.0, 3.674, 3.859], [0.0, 3.674, 0.643], [-1.591, 4.593, 6.432], [-1.591, 4.593, 8.361], [0.0, 3.674, 9.004], [0.0, 3.674, 5.788], [3.182, 1.837, 1.286], [3.182, 1.837, 3.216], [4.773, 0.919, 3.859], [4.773, 0.919, 0.643], [3.182, 1.837, 6.432], [3.182, 1.837, 8.361], [4.773, 0.919, 9.004], [4.773, 0.919, 5.788], [1.591, 4.593, 1.286], [1.591, 4.593, 3.216], [3.182, 3.674, 3.859], [3.182, 3.674, 0.643], [1.591, 4.593, 6.432], [1.591, 4.593, 8.361], [3.182, 3.674, 9.004], [3.182, 3.674, 5.788]]}, "structure_after_relaxing": {"cell_A": [[6.364, 0.0, 0.0], [-3.182, 5.511, 0.0], [0.0, 0.0, 10.3]], "symbols": ["Al", "N", "Ga", "N", "Ga", "N", "Ga", "N", "Ga", "N", "Al", "N", "Ga", "N", "Ga", "N", "Ga", "N", "Ga", "N", "Ga", "N", "Ga", "N", "Ga", "N", "Ga", "N", "Ga", "N", "Ga", "N"], "positions_A": [[0.0, 1.84, 1.289], [-0.0, 1.879, 3.19], [1.584, 0.922, 3.846], [1.553, 0.937, 0.676], [0.0, 1.844, 6.422], [-0.0, 1.839, 8.37], [1.587, 0.919, 9.016], [1.589, 0.919, 5.796], [-1.587, 4.592, 1.289], [-1.556, 4.574, 3.244], [-0.0, 3.668, 3.84], [0.0, 3.633, 0.67], [-1.582, 4.589, 6.421], [-1.586, 4.593, 8.376], [-0.0, 3.671, 9.018], [-0.0, 3.671, 5.739], [3.182, 1.836, 1.28], [3.182, 1.838, 3.225], [4.78, 0.922, 3.846], [4.811, 0.937, 0.676], [3.182, 1.835, 6.431], [3.182, 1.834, 8.385], [4.777, 0.919, 9.016], [4.775, 0.919, 5.796], [1.587, 4.592, 1.289], [1.556, 4.574, 3.244], [3.182, 3.676, 3.855], [3.182, 3.677, 0.654], [1.582, 4.589, 6.421], [1.586, 4.593, 8.376], [3.182, 3.676, 9.005], [3.182, 3.674, 5.805]]}}, "second_layer": {"material": "Al0.375Ga0.625N", "cell": "one special quasirandom structure of 32 atoms", "unstrained_a_by_Vegards_law_A": 3.152, "mean_strain_in_plane_percent": 0.95, "strain_along_growth_axis_percent": -0.32, "mean_tensile_stress_in_plane_GPa": 4.6, "mean_bond_lengths_A": {"Al–N": 1.905, "Ga–N": 1.954}, "band_gap_eV": {"HSE06": 3.881, "HSE06 with spin–orbit coupling": 3.881}, "HSE06_valleys_above_conduction_edge_eV": {"Γ": [0.0], "U": [1.75, 1.75, 1.75], "K": [2.44], "M": [2.48, 2.48, 2.48]}, "r2SCAN_splitting_of_top_two_valence_bands_by_strain_and_the_cells_low_symmetry_eV": 0.099, "structure_before_relaxing": {"cell_A": [[6.364, 0.0, 0.0], [-3.182, 5.511, 0.0], [0.0, 0.0, 10.146]], "symbols": ["Al", "N", "Ga", "N", "Ga", "N", "Al", "N", "Ga", "N", "Al", "N", "Ga", "N", "Ga", "N", "Ga", "N", "Ga", "N", "Ga", "N", "Al", "N", "Ga", "N", "Ga", "N", "Al", "N", "Al", "N"], "positions_A": [[0.0, 1.837, 1.268], [0.0, 1.837, 3.171], [1.591, 0.919, 3.805], [1.591, 0.919, 0.634], [0.0, 1.837, 6.341], [0.0, 1.837, 8.244], [1.591, 0.919, 8.878], [1.591, 0.919, 5.707], [-1.591, 4.593, 1.268], [-1.591, 4.593, 3.171], [0.0, 3.674, 3.805], [0.0, 3.674, 0.634], [-1.591, 4.593, 6.341], [-1.591, 4.593, 8.244], [0.0, 3.674, 8.878], [0.0, 3.674, 5.707], [3.182, 1.837, 1.268], [3.182, 1.837, 3.171], [4.773, 0.919, 3.805], [4.773, 0.919, 0.634], [3.182, 1.837, 6.341], [3.182, 1.837, 8.244], [4.773, 0.919, 8.878], [4.773, 0.919, 5.707], [1.591, 4.593, 1.268], [1.591, 4.593, 3.171], [3.182, 3.674, 3.805], [3.182, 3.674, 0.634], [1.591, 4.593, 6.341], [1.591, 4.593, 8.244], [3.182, 3.674, 8.878], [3.182, 3.674, 5.707]]}, "structure_after_relaxing": {"cell_A": [[6.364, 0.0, 0.0], [-3.182, 5.511, 0.0], [0.0, 0.0, 10.171]], "symbols": ["Al", "N", "Ga", "N", "Ga", "N", "Al", "N", "Ga", "N", "Al", "N", "Ga", "N", "Ga", "N", "Ga", "N", "Ga", "N", "Ga", "N", "Al", "N", "Ga", "N", "Ga", "N", "Al", "N", "Al", "N"], "positions_A": [[-0.002, 1.834, 1.246], [-0.004, 1.877, 3.152], [1.586, 0.923, 3.79], [1.552, 0.937, 0.621], [-0.001, 1.841, 6.356], [0.001, 1.798, 8.308], [1.588, 0.919, 8.894], [1.592, 0.921, 5.737], [-1.595, 4.593, 1.25], [-1.559, 4.571, 3.209], [0.002, 3.669, 3.798], [0.002, 3.635, 0.662], [-1.585, 4.591, 6.354], [-1.621, 4.614, 8.312], [0.005, 3.674, 8.888], [0.036, 3.692, 5.708], [3.184, 1.838, 1.224], [3.185, 1.839, 3.176], [4.777, 0.92, 3.801], [4.812, 0.934, 0.611], [3.184, 1.835, 6.376], [3.182, 1.834, 8.344], [4.777, 0.913, 8.883], [4.772, 0.88, 5.758], [1.593, 4.595, 1.251], [1.557, 4.574, 3.203], [3.179, 3.675, 3.812], [3.179, 3.68, 0.59], [1.587, 4.592, 6.354], [1.622, 4.614, 8.257], [3.177, 3.679, 8.87], [3.148, 3.691, 5.768]]}}, "superlattice_before_relaxing": {"cell_A": [[6.364, 0.0, 0.0], [-3.182, 5.511, 0.0], [0.0, 0.0, 30.707]], "symbols": ["Al", "N", "Ga", "N", "Ga", "N", "Ga", "N", "Ga", "N", "Al", "N", "Ga", "N", "Ga", "N", "Ga", "N", "Ga", "N", "Ga", "N", "Ga", "N", "Ga", "N", "Ga", "N", "Ga", "N", "Ga", "N", "Al", "N", "Ga", "N", "Ga", "N", "Al", "N", "Ga", "N", "Ga", "N", "Ga", "N", "Ga", "N", "Al", "N", "Ga", "N", "Ga", "N", "Al", "N", "Ga", "N", "Al", "N", "Ga", "N", "Ga", "N", "Ga", "N", "Ga", "N", "Ga", "N", "Al", "N", "Ga", "N", "Ga", "N", "Al", "N", "Al", "N", "Al", "N", "Ga", "N", "Ga", "N", "Al", "N", "Ga", "N", "Ga", "N", "Ga", "N", "Ga", "N"], "positions_A": [[0.0, 1.84, 1.289], [0.0, 1.879, 3.19], [1.584, 0.922, 3.846], [1.553, 0.937, 0.676], [0.0, 1.844, 6.422], [0.0, 1.839, 8.37], [1.587, 0.919, 9.016], [1.589, 0.919, 5.796], [-1.587, 4.592, 1.289], [-1.556, 4.574, 3.244], [0.0, 3.668, 3.84], [0.0, 3.633, 0.67], [-1.582, 4.589, 6.421], [-1.586, 4.593, 8.376], [0.0, 3.671, 9.018], [0.0, 3.671, 5.739], [3.182, 1.836, 1.28], [3.182, 1.838, 3.225], [4.78, 0.922, 3.846], [4.811, 0.937, 0.676], [3.182, 1.835, 6.431], [3.182, 1.834, 8.385], [4.777, 0.919, 9.016], [4.775, 0.919, 5.796], [1.587, 4.592, 1.289], [1.556, 4.574, 3.244], [3.182, 3.676, 3.855], [3.182, 3.677, 0.654], [1.582, 4.589, 6.421], [1.586, 4.593, 8.376], [3.182, 3.676, 9.005], [3.182, 3.674, 5.805], [0.0, 1.84, 11.589], [0.0, 1.879, 13.49], [1.584, 0.922, 14.146], [1.553, 0.937, 10.976], [-1.587, 4.592, 11.59], [-1.556, 4.574, 13.545], [0.0, 3.668, 14.14], [0.0, 3.633, 10.97], [3.182, 1.836, 11.58], [3.182, 1.838, 13.525], [4.78, 0.922, 14.146], [4.811, 0.937, 10.976], [1.587, 4.592, 11.59], [1.556, 4.574, 13.545], [3.182, 3.676, 14.155], [3.182, 3.677, 10.955], [-0.002, 1.834, 16.697], [-0.004, 1.877, 18.603], [1.586, 0.923, 19.24], [1.552, 0.937, 16.071], [-0.001, 1.841, 21.807], [0.001, 1.798, 23.758], [1.588, 0.919, 24.345], [1.592, 0.921, 21.187], [-1.595, 4.593, 16.7], [-1.559, 4.571, 18.659], [0.002, 3.669, 19.248], [0.002, 3.635, 16.113], [-1.585, 4.591, 21.805], [-1.621, 4.614, 23.763], [0.005, 3.674, 24.338], [0.036, 3.692, 21.158], [3.184, 1.838, 16.675], [3.185, 1.839, 18.626], [4.777, 0.92, 19.252], [4.812, 0.934, 16.062], [3.184, 1.835, 21.827], [3.182, 1.834, 23.794], [4.777, 0.913, 24.333], [4.772, 0.88, 21.209], [1.593, 4.595, 16.702], [1.557, 4.574, 18.653], [3.179, 3.675, 19.263], [3.179, 3.68, 16.04], [1.587, 4.592, 21.804], [1.622, 4.614, 23.708], [3.177, 3.679, 24.32], [3.148, 3.691, 21.219], [-0.002, 1.834, 26.868], [-0.004, 1.877, 28.774], [1.586, 0.923, 29.411], [1.552, 0.937, 26.242], [-1.595, 4.593, 26.871], [-1.559, 4.571, 28.83], [0.002, 3.669, 29.419], [0.002, 3.635, 26.284], [3.184, 1.838, 26.846], [3.185, 1.839, 28.797], [4.777, 0.92, 29.423], [4.812, 0.934, 26.233], [1.593, 4.595, 26.873], [1.557, 4.574, 28.824], [3.179, 3.675, 29.434], [3.179, 3.68, 26.211]]}, "superlattice_after_relaxing": {"cell_A": [[6.364, 0.0, 0.0], [-3.182, 5.511, 0.0], [0.0, 0.0, 30.707]], "symbols": ["Al", "N", "Ga", "N", "Ga", "N", "Ga", "N", "Ga", "N", "Al", "N", "Ga", "N", "Ga", "N", "Ga", "N", "Ga", "N", "Ga", "N", "Ga", "N", "Ga", "N", "Ga", "N", "Ga", "N", "Ga", "N", "Al", "N", "Ga", "N", "Ga", "N", "Al", "N", "Ga", "N", "Ga", "N", "Ga", "N", "Ga", "N", "Al", "N", "Ga", "N", "Ga", "N", "Al", "N", "Ga", "N", "Al", "N", "Ga", "N", "Ga", "N", "Ga", "N", "Ga", "N", "Ga", "N", "Al", "N", "Ga", "N", "Ga", "N", "Al", "N", "Al", "N", "Al", "N", "Ga", "N", "Ga", "N", "Al", "N", "Ga", "N", "Ga", "N", "Ga", "N", "Ga", "N"], "positions_A": [[-0.001, 1.846, 1.28], [-0.001, 1.883, 3.182], [1.583, 0.921, 3.833], [1.551, 0.938, 0.68], [-0.001, 1.843, 6.411], [-0.001, 1.839, 8.363], [1.586, 0.918, 9.008], [1.588, 0.919, 5.787], [-1.58, 4.587, 1.276], [-1.553, 4.571, 3.235], [-0.001, 3.668, 3.836], [-0.001, 3.626, 0.613], [-1.584, 4.589, 6.41], [-1.587, 4.592, 8.369], [-0.001, 3.671, 9.008], [-0.001, 3.671, 5.734], [3.181, 1.833, 1.278], [3.181, 1.836, 3.222], [4.78, 0.921, 3.832], [4.812, 0.938, 0.681], [3.181, 1.835, 6.42], [3.181, 1.834, 8.379], [4.777, 0.918, 9.008], [4.774, 0.919, 5.787], [1.578, 4.586, 1.276], [1.552, 4.571, 3.235], [3.181, 3.677, 3.84], [3.181, 3.675, 0.667], [1.583, 4.589, 6.41], [1.586, 4.592, 8.369], [3.181, 3.676, 9.0], [3.181, 3.674, 5.794], [-0.0, 1.84, 11.579], [0.0, 1.88, 13.478], [1.579, 0.923, 14.145], [1.553, 0.937, 10.971], [-1.586, 4.593, 11.585], [-1.553, 4.575, 13.544], [-0.0, 3.664, 14.136], [-0.0, 3.633, 10.965], [3.181, 1.833, 11.576], [3.181, 1.834, 13.526], [4.785, 0.924, 14.143], [4.81, 0.937, 10.971], [1.585, 4.593, 11.585], [1.553, 4.575, 13.544], [3.182, 3.678, 14.141], [3.182, 3.677, 10.954], [-0.001, 1.847, 16.705], [-0.002, 1.886, 18.609], [1.585, 0.923, 19.248], [1.551, 0.937, 16.107], [-0.0, 1.841, 21.817], [0.002, 1.799, 23.766], [1.589, 0.921, 24.353], [1.592, 0.922, 21.194], [-1.579, 4.585, 16.702], [-1.552, 4.569, 18.663], [0.003, 3.671, 19.266], [-0.001, 3.626, 16.037], [-1.585, 4.592, 21.815], [-1.621, 4.615, 23.771], [0.007, 3.676, 24.347], [0.038, 3.693, 21.17], [3.184, 1.835, 16.699], [3.185, 1.839, 18.643], [4.779, 0.919, 19.257], [4.814, 0.938, 16.102], [3.184, 1.836, 21.834], [3.183, 1.835, 23.8], [4.777, 0.914, 24.342], [4.774, 0.88, 21.214], [1.579, 4.586, 16.697], [1.552, 4.572, 18.653], [3.179, 3.678, 19.268], [3.183, 3.676, 16.087], [1.588, 4.593, 21.815], [1.624, 4.615, 23.715], [3.177, 3.68, 24.331], [3.148, 3.693, 21.224], [-0.001, 1.834, 26.869], [-0.001, 1.877, 28.767], [1.579, 0.924, 29.428], [1.554, 0.939, 26.245], [-1.593, 4.597, 26.875], [-1.556, 4.576, 28.831], [-0.001, 3.664, 29.419], [0.002, 3.637, 26.289], [3.183, 1.837, 26.858], [3.182, 1.835, 28.808], [4.784, 0.924, 29.431], [4.811, 0.936, 26.238], [1.593, 4.598, 26.882], [1.556, 4.577, 28.835], [3.182, 3.677, 29.43], [3.179, 3.68, 26.221]]}, "run_times": ["r²SCAN+rVV10 relaxation of a strained layer in VASP, 2 runs (32 atoms): 1,183 to 1,412 s each on 16 vCPUs (AMD EPYC).", "r²SCAN and HSE06 levels of a strained layer in VASP, 2 runs (32 atoms): 1,514 to 2,691 s each on 16 vCPUs (Intel Xeon).", "r²SCAN levels of a strained layer, without and with spin–orbit coupling, in VASP, 2 runs (32 atoms): 847 to 858 s each on 16 vCPUs (AMD EPYC, Intel Xeon).", "r²SCAN relaxation of the superlattice in VASP, 2 runs (96 atoms): 1,894 to 3,484 s each on 60 vCPUs (AMD EPYC)."]}